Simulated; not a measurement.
{"material": "amorphous Si₀.₉Zr₀.₁O₂ on GaAs", "family": "amorphous insulators on silicon, germanium and other cubic channels", "design": {"channel": "GaAs", "host": "Si", "guest": "Zr", "share": 0.1, "nitrogen": 0}, "what": "one cell of amorphous Si₀.₉Zr₀.₁O₂", "formula": "Zr4O76Si34", "method": "Quenched from the melt with the learned potential PET-MAD, which also gave the vibrations, and relaxed with its cell in r²SCAN (our DFT code). The gap with vibrations is from one snapshot, so its difference from the gap at rest is noisy. A gap is at Γ. It passes over one filled level for every 20 anions, and up to as many empty ones that are spread over fewer than ten atoms. The optical permittivity is from r²SCAN in VASP.", "check_against_measurements": {"summary": "This method failed its check, against internal photoemission from one group on 12 channels and photoemission from seven groups on silicon. Between channels, a change in the insulator's conduction edge over the channel's valence edge was 0.68 eV off (root mean square), where 0.5 was allowed and predicting no change gives 0.70. A change of insulator was 0.69 eV off for electrons, against 0.64, and 0.87 for holes, against 0.92. Without silica, both were about twice as far off as predicting no change. Against internal photoemission, the conduction edges of insulators other than silica lay 0.5 eV too low on silicon, on average, and 0.5 eV too high on germanium. Barriers for holes were 0.7 eV too high on average, and Al₂O₃'s and HfO₂'s on silicon 0.9 to 2.3 eV too high. Nine of the alloy channels weren't compared, SiGe among them. The channel's gap, which the barrier for electrons subtracts, is unchecked, as are the density, the permittivity and the bonds.", "properties": {}}, "caveats": ["By our own rule, a cell is partly crystallised if its cations' strongest Bragg peak is over half a perfect crystal's. Glassy ones have 0.15 to 0.4 of it, and some lie between.", "The hybrid's gaps of these glasses can miss those of real films by about 2 eV either way. Silica's is 9.9 eV against a measured 8.9 (Afanas'ev and Stesmans, 2000)."], "quench_ps": 13.8, "partly_crystallised": false, "density_g_cm3": 2.553, "optical_permittivity_zz": 2.317, "gap_ev": {"r2scan": 5.922, "hse06": 7.168, "dielectric_dependent_pbe0": 9.892, "dielectric_dependent_pbe0_with_vibrations": 9.482}, "cations": {"Si": {"anions_around": 4.0, "median_bond_angstrom": 1.623}, "Zr": {"anions_around": 5.5, "median_bond_angstrom": 2.047}}, "largest_force_left_ev_angstrom": 0.026, "structure_from_learned_potential": {"lattice_angstrom": [[11.879, 0.0, 0.0], [0.0, 11.879, 0.0], [0.0, 0.0, 11.879]], "sites_fractional": [["O", 0.5312, 0.914, 0.2158], ["Si", 0.0389, 0.0127, 0.1932], ["O", 0.3582, 0.0576, 0.0367], ["O", 0.4416, 0.265, 0.9966], ["Si", 0.4134, 0.1687, 0.0877], ["O", 0.4534, 0.2757, 0.335], ["O", 0.8928, 0.75, 0.404], ["O", 0.0124, 0.7432, 0.2029], ["Si", 0.2238, 0.5208, 0.12], ["O", 0.8701, 0.2506, 0.0206], ["O", 0.9206, 0.9512, 0.1662], ["Si", 0.5772, 0.5965, 0.3606], ["O", 0.1456, 0.1255, 0.7378], ["Zr", 0.6517, 0.0276, 0.5091], ["O", 0.615, 0.066, 0.3527], ["O", 0.7089, 0.8689, 0.4991], ["Si", 0.0553, 0.436, 0.9672], ["Si", 0.9989, 0.2017, 0.0247], ["O", 0.2139, 0.9867, 0.8919], ["Zr", 0.0213, 0.0121, 0.4919], ["O", 0.0235, 0.9419, 0.7919], ["O", 0.239, 0.2729, 0.373], ["O", 0.0822, 0.0221, 0.3236], ["O", 0.6818, 0.5667, 0.2732], ["O", 0.1692, 0.4662, 0.4585], ["Si", 0.0546, 0.5371, 0.4772], ["O", 0.1429, 0.9316, 0.1479], ["O", 0.8299, 0.8798, 0.8829], ["Si", 0.0917, 0.7687, 0.5482], ["O", 0.1945, 0.984, 0.5076], ["O", 0.3085, 0.455, 0.0348], ["Si", 0.0061, 0.7193, 0.3347], ["O", 0.9293, 0.733, 0.759], ["O", 0.947, 0.4566, 0.4954], ["O", 0.3482, 0.1665, 0.6604], ["O", 0.0399, 0.339, 0.3319], ["O", 0.6124, 0.5974, 0.4948], ["Si", 0.4473, 0.5485, 0.8189], ["Zr", 0.1254, 0.7715, 0.0877], ["O", 0.7452, 0.4287, 0.0907], ["O", 0.1165, 0.4573, 0.8473], ["Si", 0.2839, 0.8932, 0.5637], ["Si", 0.4832, 0.7693, 0.9637], ["O", 0.2434, 0.6555, 0.1226], ["Si", 0.7904, 0.9096, 0.1658], ["Si", 0.8589, 0.217, 0.5721], ["O", 0.4446, 0.6673, 0.8838], ["O", 0.4886, 0.7338, 0.0954], ["O", 0.7511, 0.3674, 0.8657], ["O", 0.4881, 0.4141, 0.146], ["O", 0.4286, 0.0503, 0.8308], ["Si", 0.4337, 0.399, 0.0218], ["O", 0.8668, 0.5183, 0.7535], ["O", 0.3362, 0.8273, 0.2337], ["Si", 0.5941, 0.0341, 0.2219], ["Si", 0.7896, 0.4057, 0.7376], ["O", 0.8568, 0.3045, 0.6771], ["O", 0.7672, 0.8109, 0.0753], ["O", 0.0056, 0.8673, 0.5787], ["Si", 0.2403, 0.2225, 0.7211], ["Si", 0.9561, 0.8363, 0.8462], ["O", 0.2124, 0.7851, 0.6074], ["Si", 0.8074, 0.8581, 0.4063], ["Si", 0.338, 0.2097, 0.3063], ["O", 0.5192, 0.7118, 0.3163], ["O", 0.3468, 0.9412, 0.6715], ["O", 0.2173, 0.4541, 0.2394], ["O", 0.0327, 0.5889, 0.3516], ["O", 0.8496, 0.274, 0.4467], ["O", 0.5319, 0.0465, 0.6221], ["O", 0.0305, 0.1373, 0.1405], ["O", 0.7532, 0.8513, 0.2822], ["Si", 0.5157, 0.3802, 0.276], ["Si", 0.7332, 0.4466, 0.2271], ["O", 0.4929, 0.4589, 0.9135], ["O", 0.7546, 0.1317, 0.5813], ["O", 0.0585, 0.6378, 0.5677], ["O", 0.7666, 0.6708, 0.8931], ["O", 0.6489, 0.3511, 0.2758], ["Si", 0.168, 0.3851, 0.3472], ["O", 0.5248, 0.1319, 0.157], ["Si", 0.6337, 0.5685, 0.6276], ["Si", 0.4198, 0.0542, 0.6944], ["O", 0.2712, 0.2878, 0.8407], ["Si", 0.7388, 0.7957, 0.9437], ["O", 0.3559, 0.8661, 0.4533], ["Si", 0.8168, 0.3743, 0.9868], ["O", 0.3842, 0.8614, 0.9461], ["O", 0.3199, 0.2231, 0.1716], ["O", 0.7231, 0.6618, 0.6758], ["O", 0.1979, 0.3431, 0.6659], ["Si", 0.8234, 0.6463, 0.7688], ["O", 0.4892, 0.492, 0.3498], ["O", 0.3227, 0.5063, 0.7794], ["Si", 0.3471, 0.9891, 0.9218], ["O", 0.1, 0.5235, 0.0603], ["O", 0.6054, 0.8198, 0.9242], ["O", 0.9226, 0.4569, 0.9634], ["O", 0.8537, 0.4301, 0.2853], ["Zr", 0.2556, 0.936, 0.3331], ["O", 0.9762, 0.1477, 0.5724], ["O", 0.7113, 0.0197, 0.1508], ["Si", 0.2282, 0.4095, 0.7862], ["O", 0.0252, 0.1132, 0.9248], ["O", 0.3399, 0.077, 0.3312], ["Si", 0.9201, 0.3733, 0.3882], ["O", 0.5199, 0.5664, 0.7045], ["O", 0.8745, 0.9767, 0.417], ["O", 0.0812, 0.3092, 0.0111], ["Si", 0.1021, 0.0431, 0.8377], ["O", 0.1083, 0.7869, 0.4051], ["O", 0.0338, 0.7885, 0.9499], ["Si", 0.4678, 0.7937, 0.2181], ["O", 0.6879, 0.4438, 0.6531]]}, "structure_after_r2scan": {"lattice_angstrom": [[11.772, 0.087, 0.218], [0.087, 12.037, 0.189], [0.218, 0.189, 11.647]], "sites_fractional": [["O", 0.5085, 0.9119, 0.2236], ["Si", 0.0268, 0.0128, 0.1939], ["O", 0.3578, 0.0741, 0.0288], ["O", 0.4624, 0.2751, 0.9988], ["Si", 0.4179, 0.1762, 0.0848], ["O", 0.4516, 0.2721, 0.3397], ["O", 0.8957, 0.7527, 0.3961], ["O", 0.0377, 0.7551, 0.1982], ["Si", 0.2267, 0.5112, 0.1211], ["O", 0.8595, 0.2509, 0.0171], ["O", 0.9142, 0.9443, 0.1668], ["Si", 0.5697, 0.5967, 0.3622], ["O", 0.1446, 0.1398, 0.7508], ["Zr", 0.6612, 0.0217, 0.5046], ["O", 0.6171, 0.0547, 0.3466], ["O", 0.6973, 0.8554, 0.5047], ["Si", 0.061, 0.4229, 0.9717], ["Si", 0.9855, 0.1939, 0.0207], ["O", 0.2124, 0.9883, 0.8989], ["Zr", 0.0026, 0.0042, 0.4993], ["O", 0.0345, 0.9417, 0.7829], ["O", 0.2362, 0.2717, 0.3813], ["O", 0.0632, 0.0159, 0.3282], ["O", 0.673, 0.5686, 0.2672], ["O", 0.1646, 0.4636, 0.4668], ["Si", 0.0498, 0.5376, 0.4778], ["O", 0.1447, 0.9499, 0.1493], ["O", 0.8394, 0.8728, 0.8784], ["Si", 0.0834, 0.7636, 0.5525], ["O", 0.1777, 0.98, 0.5081], ["O", 0.3158, 0.45, 0.0326], ["Si", 0.0157, 0.7233, 0.3302], ["O", 0.952, 0.7259, 0.7669], ["O", 0.9382, 0.4617, 0.4923], ["O", 0.3443, 0.1663, 0.6505], ["O", 0.0442, 0.3512, 0.3269], ["O", 0.618, 0.609, 0.4913], ["Si", 0.4583, 0.5604, 0.823], ["Zr", 0.1589, 0.7891, 0.0834], ["O", 0.7412, 0.4325, 0.089], ["O", 0.1358, 0.4629, 0.859], ["Si", 0.2716, 0.8911, 0.5623], ["Si", 0.4841, 0.7735, 0.9637], ["O", 0.2388, 0.6441, 0.1034], ["Si", 0.7857, 0.897, 0.1613], ["Si", 0.8535, 0.2163, 0.5742], ["O", 0.4373, 0.6779, 0.8851], ["O", 0.4878, 0.7342, 0.0974], ["O", 0.7506, 0.3789, 0.8638], ["O", 0.4905, 0.4211, 0.1556], ["O", 0.4278, 0.0463, 0.8199], ["Si", 0.447, 0.4057, 0.027], ["O", 0.8811, 0.5171, 0.747], ["O", 0.3135, 0.8206, 0.2195], ["Si", 0.5859, 0.0224, 0.2184], ["Si", 0.7961, 0.4124, 0.7327], ["O", 0.8555, 0.3048, 0.6762], ["O", 0.7719, 0.7971, 0.0737], ["O", 0.9879, 0.856, 0.5802], ["Si", 0.2451, 0.2292, 0.724], ["Si", 0.9715, 0.8342, 0.8465], ["O", 0.201, 0.7846, 0.6144], ["Si", 0.7981, 0.8493, 0.4079], ["Si", 0.3357, 0.2102, 0.3087], ["O", 0.4983, 0.7056, 0.3188], ["O", 0.3352, 0.9432, 0.6653], ["O", 0.2384, 0.4582, 0.2504], ["O", 0.0395, 0.5935, 0.3489], ["O", 0.8571, 0.2738, 0.4449], ["O", 0.5263, 0.0395, 0.6063], ["O", 0.0088, 0.1386, 0.1464], ["O", 0.7432, 0.844, 0.2835], ["Si", 0.5151, 0.3808, 0.2876], ["Si", 0.7301, 0.4502, 0.2271], ["O", 0.5097, 0.4758, 0.9214], ["O", 0.7447, 0.1377, 0.5816], ["O", 0.0513, 0.634, 0.57], ["O", 0.7722, 0.667, 0.8872], ["O", 0.6502, 0.3534, 0.2853], ["Si", 0.1726, 0.3879, 0.3534], ["O", 0.5225, 0.1264, 0.1562], ["Si", 0.6495, 0.583, 0.6242], ["Si", 0.4128, 0.0514, 0.682], ["O", 0.2891, 0.2881, 0.8413], ["Si", 0.7447, 0.789, 0.9395], ["O", 0.3415, 0.8651, 0.4453], ["Si", 0.8157, 0.3781, 0.9845], ["O", 0.3842, 0.8695, 0.958], ["O", 0.3228, 0.2314, 0.1712], ["O", 0.7483, 0.6674, 0.6639], ["O", 0.207, 0.3524, 0.6714], ["Si", 0.8413, 0.6451, 0.7641], ["O", 0.4887, 0.4875, 0.367], ["O", 0.3424, 0.5062, 0.7783], ["Si", 0.3469, 0.9958, 0.9225], ["O", 0.1002, 0.4835, 0.0835], ["O", 0.6101, 0.8174, 0.9208], ["O", 0.9284, 0.4524, 0.9627], ["O", 0.8524, 0.4363, 0.2819], ["Zr", 0.2406, 0.941, 0.3282], ["O", 0.9666, 0.1379, 0.5825], ["O", 0.6987, 0.9993, 0.1357], ["Si", 0.2459, 0.4124, 0.7909], ["O", 0.0085, 0.0943, 0.9318], ["O", 0.3285, 0.0777, 0.3292], ["Si", 0.9204, 0.3789, 0.3851], ["O", 0.5387, 0.5891, 0.7111], ["O", 0.8511, 0.9739, 0.4251], ["O", 0.0769, 0.2894, 0.9891], ["Si", 0.1001, 0.0429, 0.8403], ["O", 0.1102, 0.7866, 0.4081], ["O", 0.0526, 0.7988, 0.9532], ["Si", 0.4512, 0.7906, 0.2192], ["O", 0.6979, 0.4564, 0.6471]]}, "run_times": ["r²SCAN and HSE06 on the channel's crystal in our DFT code (8 atoms): 46 s on 16 vCPUs (Intel Xeon).", "melt, quench and vibrations of the glass with PET-MAD, 6 runs (114 atoms): 2,374 to 2,482 s each on 4 vCPUs (AMD EPYC).", "r²SCAN relaxation of the glass in our DFT code, 6 runs (114 atoms): 124 to 277 s each on 16 vCPUs (AMD EPYC, Intel Xeon).", "levels of the glass in our DFT code, once with HSE06 and twice with dielectric-dependent PBE0, 6 runs (114 atoms): 188 to 464 s each on 16 vCPUs (AMD EPYC, Intel Xeon).", "melt and quench of the insulator on the channel with PET-MAD, 10 runs (244 atoms): 585 to 1,295 s each on 16 vCPUs (AMD EPYC, Intel Xeon).", "r²SCAN relaxation of the stack in our DFT code, 10 runs (244 atoms): 261 to 763 s each on 16 vCPUs (AMD EPYC, Intel Xeon)."]}